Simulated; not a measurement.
{"formula": "LiTaTeO6", "space_group": "R3", "property": "orbital make-up of the electronic states", "method": {"name": "r²SCAN, with Löwdin's projections of the states", "program": "our DFT code", "known_error": "In our tests on 61 crystals, our DFT code and VASP agreed within 0.05 eV on a centre and 1 point on a share nine times in ten, but another choice of orbitals often changes a share by 10 to 60% of itself, and typically moves a centre by 0.1 eV, or by 0.3 for an early metal's d and 0.7 for a metal's p."}, "notes": ["Our DFT code projects the states on free atoms' orbitals, made orthogonal by Löwdin's method, and our own script averages over energy, so counts and shares are approximate.", "A shell's centre is the mean energy of the middle 80% of its filled states, over all its element's atoms, and its marks are the means around their 10% and 90% points. Its count includes its share of the bonds, so a formally empty shell has one too.", "What a shell has below the lowest energy that is counted, as in the 2s bands of N, O and F, is left out, so its count can be short.", "Energies are from the valence-band top, and states are counted down to −12 eV, or −17 for Te 5s. A shell may have gaps between its marks, so its centre is a mean and needn't be a level. Weight in a distant band can pull a mark far out, and the centre too.", "The shares of the highest filled and the lowest empty state are means over any states that are degenerate with them. Those within 0.3 eV can differ, since a flatter band nearby can outweigh that state.", "The rest of the states lies in shells that aren't named, such as most elements' outer s, or in no orbital, as between the atoms. Most metals' empty p shells aren't projected on, so their neighbours' counts and shares take in part of that weight.", "These states are calculated without spin–orbit coupling, which would split Ta 5d and Te 5p.", "The remaining notes are on the crystal's structure and ground state.", "In a wide-gap oxide of Ti, V, Nb, Ta, Mo or W, the gap in r²SCAN is typically 0 to 15% below the measured edge of absorption, by our tests."], "structure": {"cell": {"a": 5.124, "c": 13.428}, "sites": [["Li", "3a", 0, 0, 0], ["Ta", "3a", 0, 0, 0.28], ["Te", "3a", 0, 0, 0.7807], ["O", "9b", 0.0137, 0.4064, 0.536], ["O", "9b", 0.0458, 0.7065, 0.3691]], "relaxed_in": "r²SCAN", "starting_structure": "a calculated one, made by putting other elements into a structure from the Materials Project or the Crystallography Open Database and relaxing it with the learned potential PET-OMat"}, "values": {"filled_shells": {"Ta 5d": {"electrons_per_atom": 2.3, "centre_eV": -3.65, "lower_mark_eV": -6.7, "upper_mark_eV": -1.5}, "Te 5s": {"electrons_per_atom": 0.6, "centre_eV": -9.5, "lower_mark_eV": -9.8, "upper_mark_eV": -8.2}, "Te 5p": {"electrons_per_atom": 1.2, "centre_eV": -5.63, "lower_mark_eV": -6.3, "upper_mark_eV": -3.4}, "O 2p": {"electrons_per_atom": 5.0, "centre_eV": -2.2, "lower_mark_eV": -5.7, "upper_mark_eV": -0.4}}, "shares_within_0.3_eV_of_the_valence_band_top_percent": {"O 2p": 97, "Ta 5d": 1, "the rest": 1}, "shares_within_0.3_eV_of_the_conduction_band_bottom_percent": {"Ta 5d": 34, "O 2p": 28, "Te 5s": 25, "Te 5p": 1, "the rest": 12}, "shares_of_the_highest_filled_state_percent": {"O 2p": 99, "the rest": 1}, "shares_of_the_lowest_empty_state_percent": {"Ta 5d": 35, "O 2p": 27, "Te 5s": 26, "the rest": 13}}, "ground_state": {"method": "r²SCAN", "program": "our DFT code", "energy_above_hull_meV_per_atom": 0, "magnetic_order": "none"}, "run_times": {"this_property": ["Our DFT code, r²SCAN single point with density of states (9 atoms, 6×6×6 k-mesh, 13×13×13 k-mesh for the density of states): 23 s on 16 vCPUs (Intel Xeon)."]}}